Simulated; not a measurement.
{"molecule": "InMe2(GeH3)", "what": "The cross section and rate for the ionisation of (germyl)dimethylindium by electrons, with its polarisability, in the gas", "formula": "C2H9GeIn", "ligands": {"Me": "methyl", "GeH3": "germyl"}, "about": "Each species is calculated as one molecule in vacuum, in its lowest form found. Molecules are chosen to fill series, and some have never been made.", "series": ["The ions of MMe2(GeH3), in the gas", "The ions of InMe2X, in the gas"], "method": {"structure": "The lowest form found of the neutral, a singlet, from starts that the learned potential OrbMol-v2 proposed. It was relaxed in ωB97X-D3(BJ), in PySCF.", "cross_section": "The binary-encounter-Bethe (BEB) model of Kim and Rudd (Phys. Rev. A 50, 3954), a formula with no fitted constant, on the binding and kinetic energies of Hartree–Fock orbitals from PySCF 2.15.1. Those are in def2-TZVP. The level with the largest share (98%) of the orbital that ωB97X-D3(BJ)'s ion lacks is moved to ωB97M-V's vertical ionisation energy, as is any that lies above that, and the others keep Hartree–Fock's energies, which are often too deep. The rates depend strongly on those levels, so they're rougher than the peak. It's the total over all the ions that a collision gives, but leaves out excitation followed by autoionisation. Orbitals of like energies are listed together. Atoms beyond Ne have that basis uncontracted, and SBKJC core potentials, after Huo and Kim (Chem. Phys. Lett. 319, 576). Ionisation from those cores is left out.", "on_G₀W₀'s_levels": "The same sum, on ωB97X-D3(BJ)'s orbitals in that basis, with their binding energies from PySCF's G₀W₀ (density-fitted, by analytic continuation), and with no level moved. Each estimates a band of the photoelectron spectrum, without spin–orbit coupling, though beyond about 20 eV a real band often breaks up into satellites. Levels that DFT puts deeper than 40 eV only keep DFT's energies, and are marked so. A level's make-up is Löwdin's, in the free atoms' orbitals.", "dipole_and_polarisability": "ωB97M-V without its VV10 term, in PySCF, with all electrons in x2c-TZVPPall and diffuse functions. The polarisability is the electronic part alone, from the dipole in small static fields."}, "checks_against_measurements": ["On 13 measured peak cross sections of main-group molecules (etchants, CO2 and halides of Si, Ga, Ge and Sn), BEB on Hartree–Fock's levels is off by a mean of 1.54 Å² (20.6%), and it misses the limits that were set beforehand (20% in values, 50% in their differences, and 85% of those with the right sign). Its mean signed error is -9.8%, and its largest is 3.71 Å². Its differences between related molecules are 38% off, and 10 of the 11 that are clearly not zero have the right sign. On those 13, BEB on G₀W₀'s levels is off by 22.7%, and misses the limits too. On 7 more (alcohols, oxides of nitrogen and C2H2), which are too few to judge, the two are off by 12.5% and 20.6%, or 16.1% and 19.5% with a rough value for SiMe4.", "The rates, and the cross sections away from the peak, aren't checked.", "On 240 measured photoelectron bands up to 20 eV, of 50 small closed-shell molecules with no metal (matched in order), G₀W₀ is off by a mean of 0.24 eV (1.6%) and at most 1.0 eV, which passes the limit of 3% that was set beforehand. On 58 measured first bands of closed shells, many with heavy atoms, G₀W₀ is off by a mean of 0.15 eV (1.3%) and at most 0.5 eV, which passes the limit of 3% that was set beforehand. Radicals' aren't checked.", "On 16 measured polarisabilities (of hydrides, halides, three metallocenes and OsO4), ωB97M-V is off by a mean of 0.31 Å³ (3.6%), which passes the limit of 6% that was set beforehand, as do its trends. It had no case like this one, so this counts as unchecked."], "vertical_ionisation_energy_eV": {"ωB97M-V": 8.79, "PBE0-D3(BJ)": 8.62, "r²SCAN-D4": 8.51, "B2GP-PLYP-D3(BJ)": 8.71, "CCSD(T)": 8.83}, "Hartree–Fock_orbitals_[binding_eV,kinetic_eV,electrons]": [[9.1, 20.8, 2, "moved to the ionisation energy"], [10.0, 30.9, 2], [12.3, 13.5, 4], [13.6, 21.7, 2], [14.6, 25.4, 8], [19.6, 9.7, 2], [24.5, 40.2, 4], [27.7, 118.3, 10], [97.1, 89.6, 6], [144.3, 59.7, 2], [304.9, 436.0, 4]], "BEB_cross_section_Å²": {"10 eV": 0.286, "12 eV": 1.02, "15 eV": 2.79, "20 eV": 6.38, "30 eV": 11.0, "50 eV": 14.4, "70 eV": 14.9, "100 eV": 14.2, "200 eV": 11.1, "500 eV": 6.48, "1000 eV": 3.94}, "its_peak": {"eV": 67, "Å²": 14.9}, "BEB_rate_coefficient_for_Maxwellian_electrons_m³_per_s": {"kT = 2 eV": {"value": 5.6e-16, "with_the_methods'_highest_and_lowest_ionisation_energies": [5.5e-16, 6.3e-16]}, "kT = 3 eV": {"value": 4e-15, "with_the_methods'_highest_and_lowest_ionisation_energies": [4e-15, 4.3e-15]}, "kT = 5 eV": {"value": 2.4e-14, "with_the_methods'_highest_and_lowest_ionisation_energies": [2.3e-14, 2.5e-14]}, "kT = 10 eV": {"value": 1.1e-13, "with_the_methods'_highest_and_lowest_ionisation_energies": [1.1e-13, 1.2e-13]}}, "on_G₀W₀'s_levels": {"G₀W₀_levels_[binding_eV,kinetic_eV,electrons,make-up]": [[8.9, 21.9, 2, "43% Ge 4p, 22% C 2p"], [9.5, 32.1, 2, "75% C 2p"], [11.8, 13.7, 4, "56% H 1s, 40% Ge 4p"], [13.0, 22.1, 2, "41% C 2p, 36% In 5s"], [13.8, 26.0, 8, "58% C 2p, 38% H 1s"], [17.8, 10.4, 2, "52% Ge 4s, 35% H 1s"], [21.6, 44.2, 4, "44% C 2s, 36% H 1s"], [24.1, 115.4, 10, "94% In 4d"], [84.9, 89.9, 6, "100% In 4p", "DFT's"], [128.0, 60.5, 2, "98% In 4s", "DFT's"], [279.0, 435.6, 4, "99% C 1s", "DFT's"]], "BEB_cross_section_Å²": {"10 eV": 0.316, "12 eV": 1.11, "15 eV": 3.35, "20 eV": 7.25, "30 eV": 12.3, "50 eV": 15.9, "70 eV": 16.3, "100 eV": 15.5, "200 eV": 12.0, "500 eV": 7.04, "1000 eV": 4.27}, "its_peak": {"eV": 66, "Å²": 16.3}, "BEB_rate_coefficient_for_Maxwellian_electrons_m³_per_s": {"kT = 2 eV": 6.2e-16, "kT = 3 eV": 4.5e-15, "kT = 5 eV": 2.7e-14, "kT = 10 eV": 1.3e-13}, "agreement": "Its first level, at 8.91 eV, is 1% above ωB97M-V's vertical ionisation energy without its spin–orbit shift. Its peak is 10% above that on Hartree–Fock's levels, and its rate at kT = 3 eV is 13% above theirs."}, "in_ωB97M-V": {"dipole_moment_D": 1.3, "mean_polarisability_Å³": 15.3}, "atoms_in_ωB97X-D3(BJ)_Å": "In 0.000 0.000 0.000; C 1.337 0.687 -1.537; H 1.524 -0.115 -2.268; H 2.300 1.027 -1.128; H 0.876 1.525 -2.087; C 0.512 0.197 2.079; H -0.037 1.051 2.511; H 0.220 -0.700 2.646; H 1.588 0.376 2.221; Ge -2.278 -1.013 -0.647; H -3.419 0.005 -0.436; H -2.362 -1.456 -2.122; H -2.643 -2.246 0.205", "run_times": ["ωB97X-D3(BJ) relaxations of a neutral species, with its vibrations, and its single points in four functionals and with spin–orbit coupling, and its ions at that structure, its Hartree–Fock orbitals and its dipole in small fields, in PySCF (13 atoms): 516 s on 8 vCPUs (AMD EPYC).", "ωB97X-D3(BJ) single points of a neutral and its cation, with the neutral's Hartree–Fock orbitals and G0W0 levels, in PySCF (13 atoms): 43 s on 4 vCPUs (AMD EPYC)."]}